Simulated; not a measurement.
{"formula": "Y2O2(CO3)", "space_group": "Cmcm", "property": "lattice thermal conductivity", "of": {"temperature_K": 600}, "method": {"name": "the phonons' Boltzmann equation with three-phonon, four-phonon and isotope scattering, and wave-like tunnelling between branches, on forces from r²SCAN", "program": "The DFT code, phono3py 4.13 and FourPhonon 1.3, with our own scripts for the force constants", "known_error": "In our tests near 300 K, some in PBEsol, crystals that were too anharmonic for this method or had imaginary modes came out at 0.3 to 4 times the measured value."}, "notes": ["The crystal is taken as perfectly ordered, and any mixing of its elements on one kind of site, as in a solid solution, would usually lower the conductivity, and greatly if their masses differ widely.", "An element's sites are numbered in the order in which the structure lists them.", "Wavevectors q are in the reciprocal axes of the conventional cell.", "The remaining notes are on the crystal's structure and ground state.", "The gap in r²SCAN is typically 20 to 30% too narrow, by our tests."], "caution": "Some of these results are doubtful; see the notes after them.", "structure": {"cell": {"a": 3.766, "b": 6.834, "c": 15.062}, "sites": [["Y", "8f", 0, 0.1654, 0.0933], ["C", "4c", 0, 0.428, 0.25], ["O", "4c", 0, 0.2425, 0.25], ["O", "8f", 0, 0.1633, 0.5576], ["O", "8f", 0, 0.4837, 0.6744]], "relaxed_in": "r²SCAN", "starting_structure": "a calculated one, made by putting other elements into a structure from the Materials Project or the Crystallography Open Database and relaxing it with the learned potential PET-OMat"}, "values": {"conductivity_W_per_m_K": null}, "ground_state": {"method": "r²SCAN", "program": "dft", "energy_above_hull_meV_per_atom": 32, "magnetic_order": "none"}, "notes_on_the_results": {"notes": ["The conductivity isn't settled, since at 600 K the calculated widths of its phonons are on average 10.4% of their frequencies, and we trust this perturbation theory only up to 8%. Without four-phonon scattering, whose calculated rates are unsure once they are so high, the mean width would be 6.5%. The fitted force constants give no imaginary phonon.", "The solution itself came to 2.12 W/(m K), as a mean over directions. That and the figures below may be far off, and count as no values. In our tests, crystals that were too anharmonic mostly came out at 0.4 to 0.9 times their measured conductivities, but CuI at 4 times. The force constants were fitted to the forces in 86 randomly displaced supercells, with Born charges found by perturbation theory with r²SCAN.", "By direction, the solution came to 2.08 W/(m K) along a, 1.93 along b and 2.35 along c.", "The heat capacity is 2.97 MJ/(m³ K). In displacements as large as classical thermal motion's, the cubic forces are 18% of the harmonic ones. The strongest bonds set that figure, which says little of a loosely held atom. Over all the modes, most of which carry little heat, the phonons' widths are on average 10.4% of their frequencies, and would be 6.5% without four-phonon scattering. Four-phonon collisions make 23% of the scattering of those that carry the heat.", "Half of the heat is carried by phonons below 75 cm⁻¹, and nine tenths below 265, in a spectrum that reaches 1573 and whose widest gap runs from 1113 to 1430. Half is carried by free paths of over 7.2 nm, in modes that hold 0.66% of the heat capacity. Half is carried by phonons that are faster than 3.4 km/s, and half by those that live longer than 1.9 ps. These medians follow whichever modes still carry the heat, so more scattering can raise them.", "By frequency, in steps of 50 cm⁻¹ from zero, the shares of the heat are 30, 33, 15, 9, 3, 2, 1, 2 and 1%, with 4% above 450. By branch, counted from the lowest at each wavevector, the first 6 carry 16, 18, 14, 12, 12 and 3%, and the other 42 together 25%.", "These are the 8 modes with the largest shares of the heat on this mesh of 462 wavevectors, each with its number of equivalent wavevectors, its frequency, speed and lifetime, and their joint share: branch 4 at q = (0, 0, 1/3), ×2, 57 cm⁻¹, 7.7 km/s, 5.2 ps, 3.6%; branch 3 at q = (0, 1/7, 0), ×2, 43 cm⁻¹, 6.2 km/s, 9.2 ps, 3.5%; branch 3 at q = (1/11, 0, 0), ×2, 51 cm⁻¹, 6.3 km/s, 5.6 ps, 2.7%; branch 3 at q = (1/11, 1/7, 0), ×4, 67 cm⁻¹, 6.0 km/s, 3.7 ps, 2.6%; branch 5 at q = (1/11, 1/7, 1/3), ×8, 87 cm⁻¹, 6.1 km/s, 1.9 ps, 2.5%; branch 2 at q = (0, 0, 1/3), ×2, 34 cm⁻¹, 4.4 km/s, 11 ps, 2.5%; branch 5 at q = (1/11, 0, 1/3), ×4, 73 cm⁻¹, 6.4 km/s, 3.0 ps, 2.4%; branch 2 at q = (1/11, 1/7, 1/3), ×8, 50 cm⁻¹, 3.7 km/s, 4.7 ps, 2.2%. The modes nearest Γ also stand for the longer waves that the mesh misses, so their shares, and those of the lowest frequencies, depend on the mesh. The four-phonon rates are sampled at random, so the lifetime and share of a mode that is scattered mostly that way can be far off.", "It would be 30% higher without four-phonon scattering, the same with one isotope of each element, and the same by relaxation times. Tunnelling between modes gives 29% of it, or 0.61 W/(m K), which is left out of the shares of the heat above. Our own correction for the longest sound waves, which phono3py's mesh samples poorly, gives 12% of the conductivity. In grains of 100 nm, whose walls scatter every phonon, it is 1.90 W/(m K), or 90% as much. That includes 0.61 W/(m K) of tunnelling, which was calculated again with the walls' scattering added to the modes' widths. Of the heat in those grains, tunnelling aside, half is carried below 87 cm⁻¹ and nine tenths below 312, and the lowest three branches carry 43%. With tunnelling, the conductivity within such a grain is 1.88 W/(m K) along a, 1.74 along b and 2.08 along c. Tunnelling isn't calculated again for the mean values without four-phonon scattering and with one isotope of each element, but is held at 0.61 W/(m K).", "By the fitted force constants, the lowest optical mode at Γ is 58 cm⁻¹, moving the atoms mostly along a, with 83% of its kinetic energy on Y and 17% on O (12% on O2); and the lowest mode of the waves that double the cell, at q = (0, 0, 1/2), is 38 cm⁻¹, moving the atoms mostly along a, with 71% of its kinetic energy on Y and 26% on O (12% on O2). Under 40 cm⁻¹ the fit can be off by tens of cm⁻¹, and can hide a weak instability. A mode can be low because its atoms are heavy, so these shares needn't show which atom is held most loosely.", "At 600 K its phonons are strongly damped. Heat then also shifts their frequencies, which is left out, and can change the value by a third or more.", "A separate calculation of its harmonic spectrum, by frozen waves, found no imaginary mode at its own wavevectors.", "The remaining notes are on the crystal's structure and ground state.", "The crystal lies 32 meV per atom above another structure of this formula, one built by analogy with a form of La₂CO₅, in space group C2/c."]}, "run_times": {"this_property": ["Drawing of randomly displaced supercells: 2 s on 4 vCPUs (AMD EPYC).", "r²SCAN single point, 56 runs: from 7 s (80 atoms, 4 k-points) to 15 s (80 atoms, 10 k-points) on 16 vCPUs (AMD EPYC), summing to 9.2 min.", "r²SCAN single point, 34 runs: from 13 s (48 atoms, 4 k-points) to 21 s (64 atoms, 4 k-points) on 4 vCPUs (AMD EPYC), summing to 9.3 min.", "r²SCAN DFPT permittivity and Born charges with their ground state (16 atoms, 48 k-points, further k-points of its own for the field's response): 11 s on 16 vCPUs (AMD EPYC).", "phono3py and FourPhonon, phonon Boltzmann transport with three-phonon scattering and randomly sampled four-phonon processes, after a fit of force constants to given forces (16 atoms, 462 three-phonon q-points): 4.3 min on 16 vCPUs (AMD EPYC).", "Together these used 4.3 vCPU-hours."]}}